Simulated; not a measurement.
{"formula": "Bi2SbS4Br", "space_group": "C2/m", "property": "band gap", "method": {"name": "HSE06, without phonons or spin–orbit coupling, but for the values that name the coupling", "program": "dft", "known_error": "In our tests on 56 compounds of Tl, Pb or Bi, HSE06 without spin–orbit coupling missed the measured gap by 0.5 eV on average, and was usually too wide."}, "notes": ["HSE06's band edges were sought on its k-mesh, at points where the ground state's bands lie at or near their edges, and where its own levels pointed to a narrower gap. So a place that symmetry doesn't fix is usually taken from those bands, and is only rough.", "The change that spin–orbit coupling makes to the gap is from HSE06 made self-consistent with it.", "The gap with the coupling is the one to compare with measurement.", "In our tests on 16 gaps under 4 eV, HSE06 with the coupling was 0.2 eV narrower than measured on average, and it can be 1 eV narrower in an ionic crystal.", "Coordinates of k are in the reciprocal axes of the conventional cell."], "caution": "Some of these results are doubtful; see the notes after them.", "structure": {"cell": {"a": 12.74, "b": 3.976, "c": 8.444, "beta": 113.22}, "sites": [["Bi", "4i", 0.2082, 0, 0.7216], ["Sb", "2a", 0, 0, 0], ["S", "4i", 0.1648, 0, 0.3273], ["S", "4i", 0.369, 0, 0.0551], ["Br", "2d", 0, 0.5, 0.5]], "relaxed_in": "r²SCAN+rVV10", "starting_structure": "a calculated one, made by putting other elements into a structure from the Materials Project or the Crystallography Open Database and relaxing it with the learned potential PET-OMat"}, "values": {"band_gap_eV": 0.61, "gap_type": "indirect", "valence_top_at": "near k = (0.02, 0.26, −0.49)", "conduction_bottom_at": "zone-boundary point k = (1, 0, −0.5)", "least_direct_gap_eV": 1.1, "least_direct_gap_at": "zone-boundary point k = (1, 0, −0.5)", "band_gap_with_spin_orbit_eV": 0.26, "least_direct_gap_with_spin_orbit_eV": 0.75}, "ground_state": {"method": "r²SCAN+rVV10", "program": "dft", "energy_above_hull_meV_per_atom": 29, "band_gap_eV": 0.33, "band_gap_with_spin_orbit_eV": 0.0, "magnetic_order": "none"}, "notes_on_the_results": {"notes": ["In so narrow a gap the coupling may have inverted the bands, which this calculation doesn't check."]}, "run_times": {"this_property": ["HSE06 single point with band energies, 2 runs (8 atoms): 21 s (48 k-points, bands at 3 k-points) and 44 s (108 k-points, bands at 4 k-points) on 16 vCPUs (Intel Xeon).", "HSE06+SOC single point with band energies, 2 runs (8 atoms, 48 k-points): 1.9 min (bands at 5 k-points) and 2.1 min (bands at 2 k-points) on 16 vCPUs (Intel Xeon).", "Together these used 82 vCPU-minutes."]}}